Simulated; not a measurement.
{"material": "YC₂ on α-Ga₂O₃(0001)", "family": "contacts to zinc oxide and gallium oxide", "design": {"semiconductor": "alpha-Ga2O3", "face": "(0001)", "contact": "YC2"}, "name": "YC₂ on α-Ga₂O₃(0001)", "semiconductor": "alpha-Ga2O3", "semiconductor_face": "(0001)", "contact": "YC2", "contact_structure": "relaxed from COD 1532420", "contact_space_group": "I4/mmm", "spin": "none, so any magnetic order is left out", "terminating_element": null, "segregated_element": null, "method": "Periodic cells of alternating semiconductor and contact, each with two interfaces and its own orientation of the contact, which takes the strain. The learned potential PET-MAD chose each cell's endings and arrangement. Our DFT code then relaxed all but the semiconductor's middle in r²SCAN (PAW, 480 eV). A barrier joins r²SCAN's Fermi level to the bulk's HSE06 band edges through the electrostatic potential in that middle, with spin–orbit coupling in the valence edge. It and the interface energy are means of the cell's two interfaces. The interface energy is against the bulk semiconductor and the strained contact, whose strain energy is the learned potential's, at the chemical potentials given, which are in the middle of any range that is left free, and against the pure element for any added atoms. That with no reservoir has each cell at the potentials that favour it least, of those that the two crystals allow. A relaxation has settled once its forces are under 0.12 eV/Å and the next step promises under 0.03 eV, or once they are under 0.35 eV/Å and two steps have gained under 0.03 eV.", "check_against_measurements": {"summary": "This method failed its comparison with measurements on such contacts. Against published electron barriers of 28 contacts on ZnO and β-Ga₂O₃, it was 0.57 eV off (root mean square), and 0.28 eV too low on average. The difference between two contacts was 0.75 eV off, which is worse than the 0.25 eV of predicting none, as it makes barriers vary with the metal far more than measured ones do. Compounds and interface energies are unchecked. That comparison came before the search was made to favour stoichiometric faces, and a rerun of most of its cases was still worse than predicting none. The calculated gaps of ZnO and β-Ga₂O₃ are only 2.50 and 4.19 eV, against a measured 3.35 (as quoted in Allen's thesis, University of Canterbury, 2008) and 4.88 (as quoted by Mock et al., Physical Review B 96, 245205, 2017), so hole barriers are probably too low. So these values are this method's, and aren't known to be a real contact's.", "properties": {}}, "notes": ["every interface is clean and at 0 K; the search lets the outer 3 to 4 Å of each crystal mix, which for a reactive metal can take up most or all of the contact, as that may be only 11 Å thick", "the search is short and can miss the lowest arrangement, and the barriers have no image lowering or band bending", "the k-mesh is shifted to leave out the zone's centre, so states at a band's very edge aren't sampled; a negative barrier means that the Fermi level lies in the band, and its size is rough", "VASP supplied the band edges' small steps from the k-mesh to the true extrema, and the spin–orbit shift", "in choosing the cells, any more or less O than a stoichiometric face has was priced at whichever end of the semiconductor's range of chemical potentials favours it least"], "caution": "Some of these results are doubtful; see the notes after them.", "electron_barrier_eV": -0.5, "hole_barrier_eV": 5.12, "hse06_band_gap_eV": 4.62, "interface_energy_J_per_m2": -3.5, "interface_energy_with_no_reservoir_J_per_m2": -0.86, "values_are": "means over the cells", "cells_without_a_result": 0, "barrier_standard_error_eV": 0.57, "barrier_standard_error_is": "from the difference between a cell's two interfaces", "chemical_potentials_against_the_elements_eV": {"Ga": -2.59, "O": -1.72, "Y": -0.67, "C": -0.34}, "cells": [{"contact_face": "(001)", "contact_strains_percent": [-0.4, -4.1], "area_angstrom2": 64.5, "formula": "C39Ga60O99Y28", "electron_barrier_eV": -0.5, "hole_barrier_eV": 5.12, "interface_energy_J_per_m2": -3.5, "rough_electron_barriers_at_the_semiconductors_upper_and_lower_faces_from_the_field_in_its_middle_eV": [0.07, -1.07], "k_mesh": [6, 2, 1], "largest_force_eV_per_angstrom": 0.092, "relaxation_settled": true, "thickest_mixed_layer_angstrom": 0.6, "contact_atoms": 67, "contact_atoms_over_3.6_angstrom_from_the_semiconductors": 43, "structure_from_the_learned_potential": {"lattice_angstrom": [[4.984, 0.0, 0.0], [-2.492, 12.95, 0.0], [-0.671, -5.823, 39.178]], "species": ["Y", "Y", "Y", "Y", "Y", "C", "C", "C", "C", "C", "C", "C", "C", "C", "C", "Y", "Y", "Y", "Y", "Y", "O", "O", "O", "O", "O", "O", "Y", "O", "O", "Y", "O", "Ga", "Ga", "Ga", "Ga", "Ga", "O", "Ga", "O", "O", "O", "O", "O", "O", "O", "O", "Ga", "Ga", "Ga", "Ga", "Ga", "Ga", "O", "O", "O", "O", "O", "O", "O", "O", "O", "Ga", "Ga", "Ga", "Ga", "Ga", "Ga", "O", "O", "O", "O", "O", "O", "O", "O", "O", "Ga", "Ga", "Ga", "Ga", "Ga", "Ga", "O", "O", "O", "O", "O", "O", "O", "O", "O", "Ga", "Ga", "Ga", "Ga", "Ga", "Ga", "O", "O", "O", "O", "O", "O", "O", "O", "O", "Ga", "Ga", "Ga", "Ga", "Ga", "Ga", "O", "O", "O", "O", "O", "O", "O", "O", "O", "Ga", "Ga", "Ga", "Ga", "Ga", "Ga", "O", "O", "O", "O", "O", "O", "O", "O", "O", "Ga", "Ga", "Ga", "Ga", "Ga", "Ga", "O", "O", "O", "O", "O", "O", "O", "O", "O", "Ga", "Ga", "Ga", "Ga", "Ga", "Ga", "O", "O", "O", "O", "O", "O", "O", "O", "O", "Ga", "Ga", "Ga", "Ga", "Ga", "Ga", "Y", "O", "O", "O", "O", "O", "O", "O", "O", "O", "Y", "Y", "Y", "Y", "Y", "C", "C", "C", "C", "C", "C", "C", "C", "C", "Y", "Y", "Y", "Y", "Y", "C", "C", "C", "C", "C", "C", "C", "C", "C", "C", "Y", "Y", "Y", "Y", "Y", "C", "C", "C", "C", "C", "C", "C", "C", "C", "C"], "cartesian_positions_angstrom": [[1.24, 5.274, -16.837], [3.756, 7.858, -16.791], [3.663, 2.693, -16.852], [1.182, 10.381, -16.785], [-1.421, 12.975, -16.561], [0.538, 2.647, -15.274], [3.042, 10.543, -15.208], [0.719, 13.049, -15.426], [0.687, 7.926, -14.972], [3.053, 5.18, -15.002], [2.214, 10.794, -14.231], [-0.271, 2.543, -14.241], [2.53, 0.087, -14.281], [0.034, 7.997, -13.81], [2.359, 5.011, -13.862], [-0.022, 5.086, -13.51], [2.322, 2.363, -13.554], [-0.189, 10.735, -13.434], [2.594, 7.592, -13.292], [4.799, 0.119, -12.768], [-0.993, 6.287, -11.789], [2.999, 8.891, -11.656], [0.998, 1.582, -11.602], [-1.45, 11.632, -11.571], [3.415, 2.641, -11.572], [0.496, 4.247, -11.437], [2.608, 4.625, -11.246], [0.799, 10.345, -11.443], [0.874, 12.904, -11.238], [0.029, 8.376, -11.15], [1.537, 6.717, -11.034], [2.505, 10.395, -10.647], [2.485, 1.384, -10.442], [-0.0, 2.681, -10.351], [0.055, 5.691, -10.226], [-0.006, 11.614, -10.152], [3.9, 4.467, -9.359], [2.37, 7.226, -9.375], [-0.97, 10.069, -9.295], [1.659, 2.906, -9.305], [-0.787, 7.253, -9.227], [1.498, 8.799, -9.128], [1.735, 11.414, -9.106], [4.02, 1.52, -9.096], [1.722, 0.157, -9.076], [1.372, 5.715, -8.764], [-0.009, 0.057, -8.254], [2.465, 4.198, -8.105], [-0.12, 8.789, -8.074], [2.384, 10.187, -7.682], [2.503, 1.377, -7.618], [0.069, 5.766, -7.227], [-1.67, 8.66, -6.952], [3.246, 5.687, -6.861], [3.238, 2.984, -6.817], [-1.736, 11.654, -6.839], [0.765, 1.328, -6.841], [0.696, 9.99, -6.784], [0.993, 12.932, -6.818], [0.737, 7.417, -6.742], [0.979, 4.24, -6.715], [2.514, 7.244, -5.892], [-0.039, 11.548, -5.914], [-0.02, 2.801, -5.902], [2.469, 4.282, -5.246], [0.047, 8.672, -5.236], [4.967, -0.032, -5.35], [-0.758, 4.212, -4.565], [1.722, 5.895, -4.57], [-0.961, 7.197, -4.574], [1.774, 8.508, -4.52], [-0.787, 10.196, -4.55], [1.5, 11.486, -4.544], [-0.768, 12.828, -4.552], [4.21, 1.556, -4.556], [1.499, 2.852, -4.509], [0.0, 5.755, -3.657], [2.492, 10.072, -3.657], [2.492, 1.439, -3.657], [2.492, 7.194, -3.064], [0.0, 11.511, -3.064], [0.0, 2.878, -3.064], [3.249, 8.761, -2.24], [0.757, 7.066, -2.24], [3.471, 5.755, -2.24], [3.249, 0.128, -2.24], [-1.736, 11.382, -2.24], [0.979, 10.072, -2.24], [0.757, 4.445, -2.24], [3.249, 2.75, -2.24], [0.979, 1.439, -2.24], [0.0, 8.633, -1.417], [0.0, 0.0, -1.417], [2.492, 4.316, -1.417], [0.0, 5.755, -0.823], [2.492, 10.072, -0.823], [2.492, 1.439, -0.823], [1.736, 5.627, 0.0], [-0.757, 7.322, 0.0], [1.513, 8.633, 0.0], [-0.757, 9.944, 0.0], [1.736, 11.639, 0.0], [-0.979, 12.95, 0.0], [4.228, 1.311, 0.0], [1.736, 3.006, 0.0], [4.005, 4.316, 0.0], [2.492, 7.194, 0.823], [0.0, 11.511, 0.823], [0.0, 2.878, 0.823], [0.0, 8.633, 1.417], [2.492, 12.95, 1.417], [2.492, 4.316, 1.417], [0.757, 10.2, 2.24], [3.249, 8.505, 2.24], [0.979, 7.194, 2.24], [0.757, 1.567, 2.24], [0.757, 12.821, 2.24], [-1.513, 11.511, 2.24], [3.249, 5.884, 2.24], [0.757, 4.188, 2.24], [3.471, 2.878, 2.24], [2.492, 10.072, 3.064], [2.492, 1.439, 3.064], [0.0, 5.755, 3.064], [2.492, 7.194, 3.657], [0.0, 11.511, 3.657], [0.0, 2.878, 3.657], [-0.771, 7.074, 4.55], [1.742, 8.753, 4.552], [-0.98, 10.074, 4.53], [1.727, 11.374, 4.537], [1.742, 0.111, 4.51], [4.004, 1.447, 4.503], [1.727, 2.75, 4.495], [-0.745, 4.459, 4.504], [1.524, 5.775, 4.541], [-0.004, 8.646, 5.286], [2.502, 12.964, 5.307], [2.498, 4.296, 5.269], [2.47, 10.1, 5.914], [2.495, 1.439, 5.875], [0.011, 5.74, 5.892], [0.781, 1.282, 6.713], [3.259, 3.012, 6.714], [3.496, 0.023, 6.746], [3.275, 5.608, 6.777], [0.973, 4.312, 6.765], [-1.75, 11.601, 6.806], [0.723, 7.349, 6.815], [-1.58, 8.67, 6.843], [0.706, 9.962, 6.833], [2.486, 7.152, 7.406], [0.008, 2.809, 7.508], [-0.002, 11.611, 7.536], [2.49, 4.249, 8.098], [-0.052, 8.74, 8.143], [2.438, 12.91, 8.199], [4.239, 1.588, 8.943], [-0.811, 12.83, 8.95], [1.691, 5.863, 8.985], [1.551, 2.865, 8.988], [4.18, 4.185, 9.005], [-0.95, 7.26, 9.061], [1.445, 11.453, 9.041], [-0.907, 10.032, 9.42], [1.53, 8.593, 9.469], [0.001, 5.593, 9.858], [2.54, 1.489, 9.95], [2.444, 7.015, 10.258], [0.058, 2.887, 10.318], [-0.182, 11.645, 10.358], [2.311, 10.301, 10.363], [-0.107, 8.437, 11.098], [3.212, 0.12, 11.05], [-1.157, 6.261, 11.274], [0.774, 4.38, 11.306], [3.507, 2.64, 11.332], [1.081, 1.68, 11.35], [-1.804, 11.709, 11.499], [0.689, 10.417, 11.631], [1.324, 6.952, 11.747], [2.996, 9.155, 11.867], [4.619, 0.567, 12.463], [2.13, 3.026, 12.843], [-0.078, 5.46, 13.01], [-0.819, 10.739, 13.238], [2.326, 7.894, 13.485], [-0.154, 8.1, 13.855], [2.294, 0.156, 14.072], [2.426, 5.367, 14.099], [-0.163, 2.932, 14.12], [2.965, 9.898, 15.327], [0.266, 12.653, 15.231], [0.168, 7.582, 15.032], [0.268, 2.403, 15.256], [2.791, 4.955, 15.316], [-1.986, 12.375, 16.417], [2.984, 2.024, 16.398], [0.503, 9.793, 16.432], [0.499, 4.654, 16.461], [2.998, 7.23, 16.701], [2.991, 9.778, 16.666], [0.524, 7.184, 16.25], [0.516, 2.019, 16.515], [0.537, 12.359, 16.514], [3.005, 4.65, 16.594], [-1.975, 12.398, 18.714], [0.514, 9.737, 18.718], [0.51, 4.639, 18.755], [3.005, 2.009, 18.723], [2.992, 7.178, 18.963], [0.519, 2.005, 19.034], [0.521, 12.376, 19.025], [0.489, 7.187, 19.843], [3.006, 4.58, 19.127], [3.005, 9.811, 19.076], [-1.964, 12.393, 20.048], [0.518, 9.815, 20.039], [0.517, 4.551, 20.083], [3.021, 1.991, 20.061], [2.966, 7.159, 20.291], [0.732, 1.957, 23.104], [0.693, 12.45, 23.139], [0.458, 7.225, 22.487], [3.192, 4.528, 22.931], [3.179, 9.857, 22.867]]}, "structure_relaxed_in_r2scan": {"lattice_angstrom": [[4.984, 0.0, 0.0], [-2.492, 12.95, 0.0], [-0.759, -5.847, 39.172]], "species": ["Y", "Y", "Y", "Y", "Y", "C", "C", "C", "C", "C", "C", "C", "C", "C", "C", "Y", "Y", "Y", "Y", "Y", "O", "O", "O", "O", "O", "O", "Y", "O", "O", "Y", "O", "Ga", "Ga", "Ga", "Ga", "Ga", "O", "Ga", "O", "O", "O", "O", "O", "O", "O", "O", "Ga", "Ga", "Ga", "Ga", "Ga", "Ga", "O", "O", "O", "O", "O", "O", "O", "O", "O", "Ga", "Ga", "Ga", "Ga", "Ga", "Ga", "O", "O", "O", "O", "O", "O", "O", "O", "O", "Ga", "Ga", "Ga", "Ga", "Ga", "Ga", "O", "O", "O", "O", "O", "O", "O", "O", "O", "Ga", "Ga", "Ga", "Ga", "Ga", "Ga", "O", "O", "O", "O", "O", "O", "O", "O", "O", "Ga", "Ga", "Ga", "Ga", "Ga", "Ga", "O", "O", "O", "O", "O", "O", "O", "O", "O", "Ga", "Ga", "Ga", "Ga", "Ga", "Ga", "O", "O", "O", "O", "O", "O", "O", "O", "O", "Ga", "Ga", "Ga", "Ga", "Ga", "Ga", "O", "O", "O", "O", "O", "O", "O", "O", "O", "Ga", "Ga", "Ga", "Ga", "Ga", "Ga", "O", "O", "O", "O", "O", "O", "O", "O", "O", "Ga", "Ga", "Ga", "Ga", "Ga", "Ga", "Y", "O", "O", "O", "O", "O", "O", "O", "O", "O", "Y", "Y", "Y", "Y", "Y", "C", "C", "C", "C", "C", "C", "C", "C", "C", "Y", "Y", "Y", "Y", "Y", "C", "C", "C", "C", "C", "C", "C", "C", "C", "C", "Y", "Y", "Y", "Y", "Y", "C", "C", "C", "C", "C", "C", "C", "C", "C", "C"], "cartesian_positions_angstrom": [[1.26, 5.276, -16.811], [3.756, 7.832, -16.773], [3.713, 2.73, -16.854], [1.224, 10.346, -16.754], [-1.317, 13.001, -16.588], [0.543, 2.644, -15.207], [3.044, 10.471, -15.082], [0.778, 13.021, -15.381], [0.638, 7.915, -14.898], [3.063, 5.206, -14.999], [2.228, 10.61, -14.059], [-0.296, 2.544, -14.196], [2.572, 0.08, -14.242], [-0.048, 7.988, -13.741], [2.325, 5.057, -13.871], [-0.043, 5.154, -13.481], [2.341, 2.38, -13.563], [-0.144, 10.756, -13.421], [2.526, 7.62, -13.29], [4.814, 0.101, -12.765], [-1.07, 6.264, -11.668], [2.878, 8.687, -11.3], [0.969, 1.548, -11.541], [-1.466, 11.558, -11.51], [3.4, 2.606, -11.522], [0.483, 4.209, -11.4], [2.592, 4.584, -11.232], [0.777, 10.317, -11.37], [0.858, 12.862, -11.226], [0.025, 8.344, -11.205], [1.436, 6.654, -11.157], [2.473, 10.376, -10.576], [2.479, 1.346, -10.439], [-0.009, 2.67, -10.313], [0.06, 5.654, -10.2], [-0.027, 11.59, -10.118], [3.955, 4.389, -9.31], [2.458, 7.35, -9.715], [-0.995, 10.083, -9.162], [1.667, 2.842, -9.22], [-0.755, 7.211, -9.165], [1.517, 8.778, -9.048], [1.718, 11.404, -9.055], [4.015, 1.487, -9.067], [1.716, 0.131, -9.042], [1.474, 5.731, -8.852], [-0.019, 0.043, -8.243], [2.471, 4.225, -8.105], [-0.093, 8.753, -8.055], [2.423, 10.156, -7.669], [2.49, 1.402, -7.637], [0.067, 5.78, -7.34], [-1.601, 8.679, -6.836], [3.264, 5.645, -6.784], [3.23, 2.986, -6.79], [-1.746, 11.652, -6.788], [0.762, 1.318, -6.804], [0.727, 9.983, -6.748], [0.98, 12.954, -6.788], [0.737, 7.389, -6.701], [0.971, 4.269, -6.719], [2.512, 7.229, -5.902], [-0.026, 11.548, -5.925], [-0.019, 2.822, -5.917], [2.482, 4.297, -5.267], [0.025, 8.668, -5.251], [4.975, -0.021, -5.355], [-0.757, 4.189, -4.51], [1.73, 5.89, -4.516], [-0.977, 7.206, -4.515], [1.754, 8.51, -4.488], [-0.77, 10.209, -4.5], [1.505, 11.506, -4.506], [-0.764, 12.826, -4.516], [4.222, 1.559, -4.522], [1.506, 2.862, -4.489], [0.0, 5.755, -3.657], [2.492, 10.072, -3.657], [2.492, 1.439, -3.657], [2.492, 7.194, -3.064], [0.0, 11.511, -3.064], [0.0, 2.878, -3.064], [3.249, 8.761, -2.24], [0.757, 7.066, -2.24], [3.471, 5.755, -2.24], [3.249, 0.128, -2.24], [-1.736, 11.382, -2.24], [0.979, 10.072, -2.24], [0.757, 4.445, -2.24], [3.249, 2.75, -2.24], [0.979, 1.439, -2.24], [0.0, 8.633, -1.417], [0.0, 0.0, -1.417], [2.492, 4.316, -1.417], [0.0, 5.755, -0.823], [2.492, 10.072, -0.823], [2.492, 1.439, -0.823], [1.736, 5.627, 0.0], [-0.757, 7.322, 0.0], [1.513, 8.633, 0.0], [-0.757, 9.944, 0.0], [1.736, 11.639, 0.0], [-0.979, 12.95, 0.0], [4.228, 1.311, 0.0], [1.736, 3.006, 0.0], [4.005, 4.316, 0.0], [2.492, 7.194, 0.823], [0.0, 11.511, 0.823], [0.0, 2.878, 0.823], [0.0, 8.633, 1.417], [2.492, 12.95, 1.417], [2.492, 4.316, 1.417], [0.757, 10.2, 2.24], [3.249, 8.505, 2.24], [0.979, 7.194, 2.24], [0.757, 1.567, 2.24], [0.757, 12.821, 2.24], [-1.513, 11.511, 2.24], [3.249, 5.884, 2.24], [0.757, 4.188, 2.24], [3.471, 2.878, 2.24], [2.492, 10.072, 3.064], [2.492, 1.439, 3.064], [0.0, 5.755, 3.064], [2.492, 7.194, 3.657], [0.0, 11.511, 3.657], [0.0, 2.878, 3.657], [-0.76, 7.078, 4.507], [1.733, 8.769, 4.504], [-0.982, 10.078, 4.49], [1.735, 11.385, 4.506], [1.742, 0.123, 4.48], [4.004, 1.442, 4.479], [1.739, 2.758, 4.469], [-0.748, 4.46, 4.482], [1.517, 5.77, 4.499], [-0.007, 8.649, 5.291], [2.508, 12.969, 5.324], [2.499, 4.313, 5.294], [2.466, 10.111, 5.919], [2.505, 1.452, 5.897], [0.017, 5.762, 5.913], [0.775, 1.311, 6.684], [3.272, 3.03, 6.697], [3.486, 0.017, 6.728], [3.264, 5.641, 6.739], [0.996, 4.326, 6.729], [-1.737, 11.632, 6.764], [0.757, 7.362, 6.77], [-1.56, 8.677, 6.762], [0.708, 9.982, 6.78], [2.507, 7.187, 7.494], [0.026, 2.849, 7.53], [-0.007, 11.6, 7.583], [2.517, 4.284, 8.133], [-0.047, 8.752, 8.114], [2.447, 12.939, 8.204], [4.237, 1.604, 8.908], [-0.8, 12.86, 8.945], [1.729, 5.874, 8.997], [1.548, 2.873, 8.947], [4.239, 4.213, 8.946], [-1.003, 7.319, 8.98], [1.471, 11.486, 8.998], [-0.87, 10.135, 9.278], [1.51, 8.58, 9.31], [0.104, 5.531, 9.947], [2.534, 1.515, 9.967], [2.533, 7.083, 10.278], [0.039, 2.844, 10.331], [-0.156, 11.69, 10.387], [2.35, 10.289, 10.26], [-0.002, 8.443, 11.087], [3.267, 0.163, 11.047], [-1.09, 6.234, 11.228], [0.774, 4.299, 11.304], [3.414, 2.737, 11.219], [1.041, 1.609, 11.31], [-1.771, 11.61, 11.48], [0.73, 10.439, 11.546], [1.33, 6.833, 11.662], [2.915, 8.903, 11.524], [4.689, 0.471, 12.54], [2.165, 2.95, 12.88], [-0.034, 5.412, 13.028], [-0.751, 10.723, 13.278], [2.369, 7.784, 13.397], [-0.129, 8.219, 13.594], [2.21, 0.146, 14.008], [2.527, 5.332, 14.004], [-0.192, 2.855, 14.019], [3.007, 9.91, 15.287], [0.206, 12.648, 15.172], [0.131, 7.627, 14.755], [0.205, 2.38, 15.197], [2.768, 4.916, 15.257], [-2.01, 12.335, 16.41], [2.954, 1.978, 16.443], [0.469, 9.747, 16.43], [0.452, 4.586, 16.546], [2.973, 7.145, 16.704], [2.93, 9.703, 16.625], [0.492, 7.061, 15.885], [0.468, 1.994, 16.455], [0.503, 12.321, 16.443], [2.942, 4.602, 16.537], [-2.017, 12.322, 18.717], [0.463, 9.688, 18.707], [0.463, 4.574, 18.802], [2.947, 1.956, 18.749], [2.983, 7.136, 18.95], [0.466, 1.993, 19.055], [0.482, 12.327, 19.02], [0.47, 7.097, 19.895], [2.957, 4.553, 19.167], [2.959, 9.7, 19.034], [-2.0, 12.337, 20.043], [0.459, 9.763, 20.024], [0.46, 4.495, 20.14], [2.975, 1.935, 20.086], [2.937, 7.14, 20.285], [0.708, 1.953, 23.255], [0.698, 12.385, 23.19], [0.457, 7.169, 22.536], [3.155, 4.519, 23.091], [3.168, 9.813, 22.987]]}}], "notes_on_the_results": {"notes": ["in cell 1 one or more of the contact's atoms have at least four O neighbours, as in their oxide, which the mixed layer's thickness can miss; the barrier is that of this reacted interface", "in cell 1 the two interfaces together hold much more O than the semiconductor's formula gives, as the search could add and remove atoms; a real contact with less O to draw on could have another barrier", "at electron barriers under 0.27 eV the Fermi level is inside r²SCAN's own conduction band, whose electrons may hold the barrier up", "a negative interface energy may mean that the two crystals gain by reacting, or may come from where a free chemical potential was put in its range. The barrier is that of the arrangements found, and another search could give a different one", "the search could add or remove atoms at the chemical potentials given, as if from a reservoir, and the interface energy includes what that gained; had the two crystals been their only source, with pure elements left over, the same cells would give −0.86 J/m², or less if those elements reacted in turn"]}, "run_times": ["structure search with the learned potential PET-MAD, 3 runs (129 to 226 atoms): 743 to 980 s each on 16 vCPUs (AMD EPYC, Intel Xeon).", "r²SCAN relaxation in our DFT code (226 atoms): 743 s on 16 vCPUs (Intel Xeon).", "r²SCAN single point in our DFT code (226 atoms): 2,058 s on 16 vCPUs (Intel Xeon)."]}